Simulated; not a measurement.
{"formula": "KHTeOF4", "space_group": "P2_1", "property": "Bader charges", "method": {"name": "r²SCAN, with Bader's analysis of the density", "program": "our DFT code", "known_error": "In our tests on over 100 crystals, our DFT code's and VASP's mean charges of an element differed by 0.01 e in the median, and by about 0.3 e at most, in perchlorates, where our DFT code's match a calculation with all the electrons."}, "notes": ["A Bader charge is not an oxidation state: in a salt it's usually smaller, and in an alloy it also counts how the atoms share the space.", "Our own script averages the atoms' charges, and gives any maximum of the density on a bond between two like atoms of a non-metal or metalloid to those atoms.", "The values leave out spin–orbit coupling.", "The remaining notes are on the crystal's structure and ground state.", "The gap of a halide in r²SCAN is typically 25 to 35% too narrow, by our tests."], "caution": "The crystal's structure or ground state is in some doubt; see the notes after the results.", "values": {"mean_charges_e": {"K": 0.91, "H": 0.64, "Te": 2.69, "O": -1.22, "F": -0.76}, "mean_basin_volumes_Å3": {"K": 20.0, "H": 1.7, "Te": 16.0, "O": 16.9, "F": 16.6}}, "structure": {"cell": {"a": 4.965, "b": 6.824, "c": 7.575, "beta": 105.94}, "sites": [["K", "2a", 0.1686, 0, 0.2911], ["H", "2a", 0.25, 0.4582, 0.3713], ["Te", "2a", 0.4436, 0.9358, 0.8294], ["O", "2a", 0.4304, 0.393, 0.3844], ["F", "2a", 0.0866, 0.0158, 0.6321], ["F", "2a", 0.1722, 0.3418, 0.0387], ["F", "2a", 0.3389, 0.6509, 0.7809], ["F", "2a", 0.4009, 0.7038, 0.179]], "relaxed_in": "r²SCAN", "starting_structure": "a calculated one from the Materials Project"}, "ground_state": {"method": "r²SCAN", "program": "our DFT code", "energy_above_hull_meV_per_atom": 0, "magnetic_order": "none"}, "notes_on_the_results": {"notes": ["The remaining notes are on the crystal's structure and ground state.", "The crystal's relaxation moved far from the starting structure."]}, "run_times": {"this_property": ["Our DFT code, r²SCAN single point with Bader charges (16 atoms, 144 k-points): 31 s on 4 vCPUs (AMD EPYC)."]}}